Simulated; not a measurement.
{"formula": "Sc3Rh2Ga", "space_group": "P4/mmm", "property": "orbital make-up of the electronic states", "method": {"name": "r²SCAN, with Löwdin's projections of the states", "program": "our DFT code", "known_error": "In our tests on 61 crystals, our DFT code and VASP agreed within 0.05 eV on a centre and 1 point on a share nine times in ten, but another choice of orbitals often changes a share by 10 to 60% of itself, and typically moves a centre by 0.1 eV, or by 0.3 for an early metal's d and 0.7 for a metal's p."}, "notes": ["Our DFT code projects the states on free atoms' orbitals, made orthogonal by Löwdin's method, and our own script averages over energy, so counts and shares are approximate.", "A shell's centre is the mean energy of the middle 80% of its filled states, over all its element's atoms, and its marks are the means around their 10% and 90% points. Its count includes its share of the bonds, so a formally empty shell has one too.", "Energies are from the Fermi level, and states are counted down to −12 eV, or −17 for Sc 3d, Ga 4s and Ga 4p. A shell may have gaps between its marks, so its centre is a mean and needn't be a level. Weight in a distant band can pull a mark far out, and the centre too.", "Densities of states are of both spins, and are converged to about 5%, except beside narrow peaks and in dips. Those at the Fermi level are averaged over about 0.1 eV, so beside a steep edge they take in its tail.", "The rest of the states lies in shells that aren't named, such as most elements' outer s, or in no orbital, as between the atoms. Most metals' empty p shells aren't projected on, so their neighbours' counts and shares take in part of that weight.", "The d shell of Sc is wide enough to take in part of the neighbours' states, so its weight in the filled states and at the Fermi level can be too high."], "structure": {"cell": {"a": 3.248, "c": 9.824}, "sites": [["Sc", "1a", 0, 0, 0], ["Sc", "2g", 0, 0, 0.3231], ["Rh", "2h", 0.5, 0.5, 0.1649], ["Ga", "1d", 0.5, 0.5, 0.5]], "relaxed_in": "r²SCAN", "starting_structure": "a calculated one from the Alexandria database"}, "values": {"filled_shells": {"Sc 3d": {"electrons_per_atom": 1.8, "centre_eV": -2.46, "lower_mark_eV": -4.5, "upper_mark_eV": -0.5}, "Rh 4d": {"electrons_per_atom": 8.4, "centre_eV": -2.93, "lower_mark_eV": -4.0, "upper_mark_eV": -1.8}, "Ga 4s": {"electrons_per_atom": 1.2, "centre_eV": -6.66, "lower_mark_eV": -8.5, "upper_mark_eV": -3.1}, "Ga 4p": {"electrons_per_atom": 2.5, "centre_eV": -2.57, "lower_mark_eV": -5.9, "upper_mark_eV": -0.7}}, "states_at_the_fermi_level_per_eV_per_atom": 0.4, "mean_states_per_eV_per_atom_in_ranges_from_the_fermi_level": {"−1.5 to 0 eV": 0.45, "−0.3 to 0 eV": 0.37, "0 to 0.3 eV": 0.49, "0 to 1.5 eV": 0.84}, "shares_at_the_fermi_level_percent": {"Sc 3d": 44, "Rh 4d": 30, "Ga 4p": 11, "Ga 4s": 2, "the rest": 13}, "states_at_the_fermi_level_per_eV_per_atom_of_its_element": {"Sc 3d": 0.35, "Rh 4d": 0.36, "Ga 4s": 0.037, "Ga 4p": 0.27}}, "ground_state": {"method": "r²SCAN", "program": "our DFT code", "energy_above_hull_meV_per_atom": 15, "magnetic_order": "none"}, "notes_on_the_results": {"notes": ["Within 1.5 eV of the Fermi level the density of states, per eV and atom and averaged over about 0.1 eV, is highest (1.64) at the upper end of that range. Within 1.5 eV of the Fermi level it is lowest (0.35) at −0.40 eV."]}, "run_times": {"this_property": ["Our DFT code, r²SCAN single point with density of states (6 atoms, 484 k-points, 2,800-point k-mesh for the density of states): 35 s on 4 vCPUs (AMD EPYC)."]}}